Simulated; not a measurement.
{"formula": "ZrPtSn", "space_group": "P6_3mc", "property": "Bader charges", "method": {"name": "r²SCAN, with Bader's analysis of the density", "program": "our DFT code", "known_error": "In our tests on over 100 crystals, our DFT code's and VASP's mean charges of an element differed by 0.01 e in the median, and by about 0.3 e at most, in perchlorates, where our DFT code's match a calculation with all the electrons."}, "notes": ["A Bader charge is not an oxidation state: in a salt it's usually smaller, and in an alloy it also counts how the atoms share the space.", "Our own script averages the atoms' charges, and gives any maximum of the density on a bond between two like atoms of a non-metal or metalloid to those atoms.", "Electrons between the atoms, as in an electride, count as an atom's unless the density has a maximum there.", "The values leave out spin–orbit coupling."], "values": {"mean_charges_e": {"Zr": 1.66, "Pt": -1.71, "Sn": 0.05}, "mean_basin_volumes_Å3": {"Zr": 15.0, "Pt": 25.6, "Sn": 21.1}}, "structure": {"cell": {"a": 4.492, "c": 7.064}, "sites": [["Zr", "2a", 0, 0, 0], ["Pt", "2b", "1/3", "2/3", 0.1416], ["Sn", "2b", "1/3", "2/3", 0.756]], "relaxed_in": "r²SCAN", "starting_structure": "a calculated one from the Open Quantum Materials Database"}, "ground_state": {"method": "r²SCAN", "program": "our DFT code", "energy_above_hull_meV_per_atom": 186, "magnetic_order": "none"}, "notes_on_the_results": {"notes": ["The remaining notes are on the crystal's structure and ground state.", "The crystal lies 186 meV per atom above another structure of this formula, one from the Materials Project in space group F-43m."]}, "run_times": {"this_property": ["Our DFT code, r²SCAN single point with Bader charges (6 atoms, 847 k-points): 35 s on 4 vCPUs (Intel Xeon)."]}}